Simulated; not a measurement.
{"step": "acac* + N2H4* → Hacac* + NH2NH*", "abbreviations": {"Hacac": "acetylacetone (enol), C5H8O2", "acac": "acetylacetonate, C5H7O2"}, "face": "Pt(111)", "about": "Part of a network of reactions for the thermal atomic layer deposition of Pt on itself. The slab was cut from the crystal at rev-vdW-DF2's lattice (a = 3.954 Å), and is 6.8 Å thick, with its lowest 50% of atoms held. In rev-vdW-DF2's tests of this slab with Cl, CO and an adatom, a finer k-mesh than the energies' moved an energy of adsorption by up to 0.02 eV (1.5%), a wider cell (where the site was the same) by 0.03 eV (1.7%), and more held layers by 0.04 eV (2.7%), where the percentages are of those energies' mean size.", "method": "Plane-wave PAW DFT in our DFT code. rev-vdW-DF2 made the structures and vibrations, from starts that learned potentials proposed, and r²SCAN+rVV10, optB88-vdW and RPBE are single points on those structures. optB88-vdW is close kin to rev-vdW-DF2, so their agreement shows little, and RPBE has no dispersion, so it binds large fragments too weakly. A star marks what is adsorbed. Each fragment is alone in its cell on a clean face, where a film that grows is crowded and rough. Energies are electronic, with no zero-point energy unless they say so. The slab is Pt76, with its lowest 38 atoms held, in a cell of 1.29 nm² by 25 Å, with a dipole correction. Its k-mesh is 2×2 shifted for structures and 3×3 shifted for energies, which are extrapolated from a Gaussian smearing of 0.2 eV. Each energy had a search for lower electronic states. rev-vdW-DF2's also tested for a magnet, and the other methods have spin only where it found one. Wavenumbers are with the slab held still, so by the reduced mass the stretch of a bond to one of its atoms is too low, by up to about half where that atom is much the lighter. Reactants and products are each at their lowest found, and apart, from runs that aren't among those timed here. Atoms count as bonded within 1.22 times the sum of their covalent radii plus 0.1 Å, and hollows of different stacking aren't told apart.", "search": "The learned potential PET-MAD began 18 scans and 40 guesses with the bonds half made, and refined the lowest, which it also tried at 24 other places. Another learned potential climbed from 32 copies of the lowest tops. DFT tried 3 of the lowest paths, and a lower one may exist. Moves between sites and conformers are taken to be faster than the step. One calculator jumped between all these structures, which is the likely cause of any warning on its trajectory's energy.", "known_errors": ["Against 15 barriers of small molecules on Ru, Rh, Ir and NiAl, derived from measurements (three are those of functionals that match molecular beams, one of them RPBE), the mean absolute error was 0.41 eV (46% of the mean size) in rev-vdW-DF2, 0.50 (55%) in r²SCAN+rVV10, 0.35 (39%) in optB88-vdW and 0.16 (18%) in RPBE. On average rev-vdW-DF2 put the 7 from the gas 0.56 eV (77%) too low, the 5 splittings on the surface 0.29 eV (31%) too low and the 3 recombinations 0.28 eV (22%) too high. In rev-vdW-DF2, 29 differences between them of over 0.2 eV (0.87 on average) were 58% off, and 86% had the right sign. So rev-vdW-DF2 missed our pass mark (0.2 eV and 25%, with differences under 50% off and 85% right in sign). RPBE met it. Trends between faces are barely tested. No measured case had a halogen, a precursor or a large ligand, or was on Mo or a silicide.", "A random 162 steps were searched again on PET-MAD alone, about three times as hard and from another seed. In rev-vdW-DF2 its top was over 0.1 eV lower (about 14% of a typical barrier) in 24, and that much higher in 11. Only 10 of the lower ones were converged saddles that lead to the products, and those were at most 0.5 eV lower.", "As a test of the program alone, VASP made r²SCAN+rVV10 single points on the same structures for 1099 steps of smaller fragments without spin. Its barriers differed from our DFT code's by a mean 0.004 eV (0.6% of their mean size), and by at most 0.03."], "outcome": "The top is a saddle that was converged on DFT's forces, with a negative curvature along its mode. DFT relaxations from its two sides gave the structures before and after it. Those could stop at 0.05 eV/Å, so either may be a shelf and no true minimum.", "top_above_the_reactants_eV": {"rev-vdW-DF2": 0.13, "r²SCAN+rVV10": 0.15, "optB88-vdW": 0.13, "RPBE": 0.44, "range": "0.31 eV, 146% of their mean size (0.02 eV without RPBE)"}, "reaction_energy_eV": {"rev-vdW-DF2": -0.33, "r²SCAN+rVV10": -0.45, "optB88-vdW": -0.23, "RPBE": 0.07, "range": "0.52 eV, 193% of their mean size (0.22 eV without RPBE)", "signs": "differ, but only by RPBE's"}, "rates": {"about": "By transition-state theory, at kT/h over the highest in free energy of the top and the two sides, with no tunnelling, diffusion or count of equivalent paths. Where two fragments meet, a constant is per site, and is to be multiplied by both coverages. The adsorbate's atoms vibrate harmonically on a rigid slab, with imaginary modes and those under 50 cm⁻¹ raised to that, which understates the entropy of what is loosely bound.", "°C": [200, 300, 400], "forward": {"rev-vdW-DF2_zero_point_change_to_the_top_eV": -0.12, "rev-vdW-DF2_prefactor_over_the_top_at_300_°C_per_s": "3.6e+11", "log10_rate_constant_per_s": {"rev-vdW-DF2": [11.5, 11.5, 11.5], "r²SCAN+rVV10": [11.2, 11.3, 11.3], "optB88-vdW": [11.5, 11.5, 11.5], "RPBE": [8.2, 8.7, 9.2], "range": [3.3, 2.8, 2.3], "range_without_RPBE": [0.3, 0.2, 0.2]}}, "backward": {"rev-vdW-DF2_zero_point_change_to_the_top_eV": -0.12, "rev-vdW-DF2_prefactor_over_the_top_at_300_°C_per_s": "2.0e+13", "log10_rate_constant_per_s": {"rev-vdW-DF2": [9.7, 10.4, 10.9], "r²SCAN+rVV10": [8.1, 9.1, 9.8], "optB88-vdW": [10.8, 11.3, 11.6], "RPBE": [10.6, 11.1, 11.5], "range": [2.7, 2.2, 1.8], "range_without_RPBE": [2.7, 2.2, 1.8]}}}, "in_rev-vdW-DF2": {"apart": {"acac*": "O to 1 Pt (×2); C to 1 Pt (×2)", "N2H4*": "N to 1 Pt", "Hacac*": "C to 1 Pt (×2); O to 1 Pt", "NH2NH*": "N to 2 Pt; N to 1 Pt"}, "along_the_path": {"before": {"eV_against_the_top_on_the_structures_mesh": -0.29, "parting_N18–H20_Å": 1.05, "forming_O6–H20_Å": 1.82, "bonded": "C to 1 Pt; N to 1 Pt (×2)"}, "top": {"eV_against_the_top_on_the_structures_mesh": 0.0, "parting_N18–H20_Å": 1.25, "forming_O6–H20_Å": 1.25, "bonded": "C to 1 Pt (×2); O to 1 Pt; N to 1 Pt (×2)"}, "after": {"eV_against_the_top_on_the_structures_mesh": -0.15, "parting_N18–H20_Å": 1.75, "forming_O6–H20_Å": 1.01, "bonded": "C to 1 Pt (×2); O to 1 Pt; N to 1 Pt (×2)"}}, "at_the_top": {"bonds_to_the_slab_Å": {"C5–Pt(s)": [2.24], "C7–Pt(s)": [2.13], "O14–Pt(s)": [2.31], "N15–Pt(s)": [2.14], "N18–Pt(s)": [2.08]}, "own_bonds_Å": {"C1–C5": 1.52, "C5–O6": 1.31, "C5–C7": 1.54, "C7–C9": 1.46, "C9–C10": 1.5, "C9–O14": 1.26, "N15–N18": 1.46, "O6–H20": 1.25, "N18–H20": 1.25}, "bader_charge_e": -0.02, "bader_charges_e": {"C1": 0.02, "C5": 0.68, "O6": -1.12, "C7": -0.07, "C9": 0.83, "C10": 0.0, "O14": -1.1, "N15": -0.64, "N18": -0.64}, "work_function_eV": {"clean": 5.95, "with_it": 4.54}, "d_band_centre_of_the_bonded_atoms_when_clean_eV": -2.18, "largest_move_of_a_slab_atom_Å": 0.21, "wavenumbers_cm-1": "941i 73 82 99 122 130 153 197 198 212 236 260 272 293 335 379 420 458 470 528 579 607 630 658 770 805 878 888 936 970 974 991 996 1086 1114 1166 1171 1278 1330 1333 1346 1359 1392 1393 1406 1414 1418 1482 1527 1543 2887 2929 2950 2977 2997 3012 3047 3256 3346 3392", "structure_Å": "C1 0.00 0.00 2.90; H2 -0.13 -1.08 2.78; H3 -0.84 0.52 2.41; H4 -0.02 0.23 3.98; C5 1.36 0.44 2.36; O6 2.34 -0.19 2.96; C7 1.43 1.98 2.18; H8 0.56 2.46 2.65; C9 2.70 2.58 2.58; C10 2.70 3.78 3.49; H11 1.89 4.47 3.21; H12 3.67 4.29 3.45; H13 2.51 3.43 4.52; O14 3.80 2.08 2.23; N15 5.70 0.07 2.06; H16 6.46 -0.34 2.62; H17 5.38 0.97 2.46; N18 4.54 -0.82 2.02; H19 4.81 -1.70 2.48; H20 3.48 -0.36 2.49; Pt(s) 1.47 -0.13 0.20; Pt(s) 1.21 2.62 0.15; Pt(s) 3.79 1.60 -0.03; Pt(s) 6.38 0.41 0.07; Pt(s) 4.11 -1.28 0.05"}}, "notes_on_the_results": {"doubts": ["The minimum just before the top, with the reactants side by side, lies 0.19 eV below them apart, so the barrier from there is that much higher."]}, "run_times": ["a search for a fragment's poses with the learned potential PET-MAD (90 atoms): 834 s on 16 vCPUs (AMD EPYC).", "a search for a step's saddles with the learned potential PET-MAD (96 atoms): 2,708 s on 16 vCPUs (AMD EPYC).", "rev-vdW-DF2 search for a saddle and its ends in our DFT code, with the learned potential PET-MAD choosing the steps, 2 runs (96 atoms): 1,175 to 1,321 s each on 16 vCPUs (Intel Xeon).", "rev-vdW-DF2 relaxation of a slab in our DFT code (76 atoms): 85 s on 16 vCPUs (Intel Xeon).", "rev-vdW-DF2 single point on a slab in our DFT code, with a search for lower electronic states, 3 runs (76 to 96 atoms): 26 to 647 s each on 16 vCPUs (AMD EPYC, Intel Xeon).", "r²SCAN+rVV10 single point on a slab in our DFT code, with a search for lower electronic states, 2 runs (76 to 96 atoms): 201 to 910 s each on 16 vCPUs (AMD EPYC, Intel Xeon).", "optB88-vdW single point on a slab in our DFT code, with a search for lower electronic states, 2 runs (76 to 96 atoms): 106 to 144 s each on 16 vCPUs (AMD EPYC, Intel Xeon).", "RPBE single point on a slab in our DFT code, with a search for lower electronic states, 2 runs (76 to 96 atoms): 88 to 127 s each on 16 vCPUs (Intel Xeon).", "searches for saddles and their ends with a learned potential, and not DFT (96 atoms): 21 s on one shared H100.", "rev-vdW-DF2 force constants of an adsorbate by finite differences in our DFT code, 4 runs (96 atoms): 823 to 2,134 s each on 16 vCPUs (Intel Xeon)."]}